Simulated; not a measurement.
{"step": "Si–C + H₂O → Si–OH + H–C", "site": "a vacancy of O", "place": "0.6 Å into the amorphous SiO₂ from interface 2, the C face, (000-1), of 4H-SiC under SiO₂", "stack": "SiO₂ on the polar faces of 4H-SiC (model 3)", "series": ["the reactions of one O vacancy (at O222, a vacancy of O) in a stack of SiO₂ on the polar faces of 4H-SiC (model 3), by the reagent"], "model": "The clean cell has 280 atoms and is 11.1 × 11.1 Å in the plane. It repeats 15 Å of 4H-SiC and 12 Å of amorphous SiO₂, with no vacuum. In the plane the 4H-SiC has r²SCAN's lattice constant (a = 3.078 Å). The film is one small, fully bonded network of about 2.2 g/cm³, which stands in for the glass. Interface 1 has 11 Si–O bonds to the film, with one C adatom on a hollow between three Si (the H3 site). Interface 2 has six C–Si and three C–O bonds to the film. The cell is one of 48 networks that were annealed by switching bonds under a model of springs, with eight H atoms on chosen sorts of site. The learned potential PET-MAD relaxed the lowest, and r²SCAN chose among eight for a low energy, a clean gap, a small field in the channel and a usual density. The cell was aged until 47 anneals and pushes with PET-MAD proposed nothing that r²SCAN put 0.01 eV lower. r²SCAN then relaxed its atoms and its period. A real interface has many local structures, and this is only one.", "method": "Plane-wave PAW DFT in our DFT code, with waves that fade out about a cutoff of 510 eV and end at 561, the one k-point (¼, ¼, ¼) and 0.01 eV of Gaussian smearing. A model of springs sketched routes for this step, with its possible partners and the sides from which they meet. PET-MAD and another learned potential followed those, and proposed 3 routes. The meta-GGA r²SCAN took a single point at each one's top, and relaxed the ends of each, with all atoms free in a fixed lattice. It ran a climbing-image nudged elastic band of five inner images on 1 of them. The screened hybrid HSE06 then relaxed that route's ends and band again. The values in the double range-separated hybrid HISS are single points on HSE06's structures. The values in r²SCAN+rVV10 and the GGA RPBE are single points on r²SCAN's structures. The periodic images of each stage's fitted dipole are removed by this study's own model of layered dielectrics. Every functional's start, top and end were solved with a search for lower electronic states. This is one step at one site of one model, and another mechanism can be lower. The energies have no vibrations, tunnelling or temperature.", "known_errors": "Against 10 measured activation energies of H₂'s reaction with dangling bonds and of the H's loss, with zero-point terms, HSE06 was 0.35 eV off on average (16% of their size). That missed our marks, but beat predicting no change between like cases. The others' mean misses were: HISS 0.36 eV (17%), r²SCAN 0.39 eV (18%). At the Si and Ge of a channel, its barriers counted from H₂ in the gas were on average 0.33 eV too low (21%), and its energies to free an H atom 0.48 eV too high (18%). Some of the measured barriers count from H₂ dissolved in the oxide, which could move that first error by 0.1 eV (6%) either way. Those are all in Si, SiGe, SiC or SiO₂, and no other material's, passivant's or step's energy was checked. In 162 cases drawn at random, a wider search from another seed found a top over 0.1 eV lower in r²SCAN for 11, by up to 1.05 eV (65% of its barrier). In 124 cases, VASP's r²SCAN barrier on the same structures differed by 0.01 eV on average (0.9%). A site alone was relaxed once from the clean stack's structure, with no search for lower forms. ", "notes": ["In HSE06 and r²SCAN the step between the relaxed ends differs from its name, as Si200–O281 also breaks.", "In HSE06 and r²SCAN an atom over 5 Å away moves by over 0.4 Å between the ends, so the energies may include a change in the stack itself."], "conventions": "The reaction energy is the end's less the start's. Each is this route's own local minimum, with the reactants or the products side by side, and their lowest form can lie well under it. Atoms keep their numbers in the clean stack, but for added ones and the site's own H, which follow those, and z runs across the layers. Each near atom is given in one periodic image, so a bond may cross the cell's edge. An IAO charge is an atom's charge in our DFT code's intrinsic atomic orbitals.", "bonds_in_HSE06": {"broken": ["C15–Si201", "Si200–O281", "O281–H283"], "formed": ["C15–H283", "Si201–O281"]}, "barrier_eV": {"HSE06": 3.04, "HISS": 3.14, "r²SCAN": 3.03, "r²SCAN+rVV10": 3.01, "RPBE": 3.08}, "reverse_barrier_eV": {"HSE06": 3.12, "HISS": 3.3, "r²SCAN": 3.18, "r²SCAN+rVV10": 3.15, "RPBE": 3.18}, "reaction_energy_eV": {"HSE06": -0.08, "HISS": -0.16, "r²SCAN": -0.15, "r²SCAN+rVV10": -0.14, "RPBE": -0.09}, "eV over the neutral site alone and H₂O in the gas": {"start": {"HSE06": -0.09, "HISS": -0.17, "r²SCAN": -0.28, "r²SCAN+rVV10": -0.48, "RPBE": 0.35}, "top": {"HSE06": 2.95, "HISS": 2.97, "r²SCAN": 2.75, "r²SCAN+rVV10": 2.53, "RPBE": 3.44}, "end": {"HSE06": -0.17, "HISS": -0.33, "r²SCAN": -0.43, "r²SCAN+rVV10": -0.62, "RPBE": 0.26}}, "agreement_of_the_functionals": {"spread_of_the_barrier": "0.13 eV, or 4% of HSE06's barrier", "all_give_the_reaction_energy_one_sign": true}, "paths": {"HSE06": {"distance_along_it_angstrom": [0.0, 2.81, 4.91, 7.94, 11.29, 13.35, 15.52], "uncorrected_energy_eV": [0.0, 0.27, 0.24, 0.96, 3.04, 0.51, -0.08], "lengths_angstrom": {"C15–Si201": [1.89, 1.9, 1.9, 1.93, 2.71, 3.35, 3.47], "C15–H283": [6.25, 5.02, 4.71, 3.9, 1.75, 1.07, 1.08], "Si200–O281": [2.05, 2.41, 2.47, 3.18, 2.7, 2.75, 3.44], "Si201–O281": [3.89, 3.85, 3.77, 2.85, 1.8, 1.64, 1.63], "O281–H283": [0.97, 0.96, 0.96, 0.96, 1.02, 1.95, 2.12]}}, "r²SCAN": {"distance_along_it_angstrom": [0.0, 1.89, 4.37, 6.62, 11.18, 14.12, 14.6], "uncorrected_energy_eV": [0.0, 0.17, 0.29, 0.3, 3.03, -0.13, -0.15], "lengths_angstrom": {"C15–Si201": [1.89, 1.89, 1.9, 1.9, 2.66, 3.49, 3.48], "C15–H283": [6.25, 6.12, 4.77, 4.3, 1.71, 1.07, 1.08], "Si200–O281": [2.06, 2.54, 2.64, 2.73, 2.69, 3.31, 3.42], "Si201–O281": [3.88, 3.75, 3.75, 3.53, 1.81, 1.64, 1.64], "O281–H283": [0.97, 0.96, 0.97, 0.96, 1.03, 2.1, 2.11]}}}, "hydrogen's_vibrations_in_r²SCAN": {"moving_atoms_with_all_others_held": ["H283"], "harmonic_modes_per_cm": {"start": [672, 1203, 3522], "top": [223, 1117, 2494], "end": [871, 877, 3175]}, "note": "The top's unstable mode needs atoms that are held here, so it isn't among these, and the top's zero-point term keeps a mode too many.", "zero_point_energy_to_add_eV": {"barrier": {"H": -0.097, "D": -0.069}, "reverse_barrier": {"H": -0.067, "D": -0.048}, "reaction_energy": {"H": -0.029, "D": -0.021}}}, "rates": {"about": "Estimates as (kT/h) exp(−barrier/kT), with any zero-point term above, and with no entropy or tunnelling. They are for atoms that already lie as at that end, so the supply of a reactant isn't in them. A barrier under 0.15 eV has none, nor has a path with no top between its ends, or an end that is held or that lies over a dip. The isotope ratio is from the harmonic partition functions of the modes above. An error of 0.1 eV is a factor of 18 at 125 °C, and of 6 at 400 °C.", "forward at 125 °C": {"log10_per_second": {"HSE06": -24.3, "HISS": -25.6, "r²SCAN": -24.2, "r²SCAN+rVV10": -24.0, "RPBE": -24.8}, "spread_in_decades": 1.6, "rate_over_that_with_D_for_every_moving_H": 2.0}, "forward at 400 °C": {"log10_per_second": {"HSE06": -8.9, "HISS": -9.6, "r²SCAN": -8.8, "r²SCAN+rVV10": -8.7, "RPBE": -9.2}, "spread_in_decades": 0.9, "rate_over_that_with_D_for_every_moving_H": 1.4}, "reverse at 125 °C": {"log10_per_second": {"HSE06": -25.7, "HISS": -28.0, "r²SCAN": -26.5, "r²SCAN+rVV10": -26.1, "RPBE": -26.5}, "spread_in_decades": 2.3, "rate_over_that_with_D_for_every_moving_H": 1.5}, "reverse at 400 °C": {"log10_per_second": {"HSE06": -9.7, "HISS": -11.1, "r²SCAN": -10.2, "r²SCAN+rVV10": -9.9, "RPBE": -10.2}, "spread_in_decades": 1.4, "rate_over_that_with_D_for_every_moving_H": 1.3}}, "electrons_in_HSE06": {"gap of 4H-SiC, eV": 3.13, "start": {"iao_charges": {"O281": -0.69, "H282": 0.42, "H283": 0.41, "C15": -1.08, "Si201": 1.65}}, "top": {"iao_charges": {"O281": -0.65, "H282": 0.43, "H283": 0.38, "C15": -1.15, "Si201": 1.75}}, "end": {"iao_charges": {"O281": -0.86, "H282": 0.41, "H283": 0.19, "C15": -1.0, "Si201": 1.82}}}, "ends_in_HSE06": {"start": [{"atom": "O281", "bonds_angstrom": {"H282": 0.962, "H283": 0.969, "Si200": 2.053}, "bond_angles_degrees": [108.8, 115.7, 117.0]}, {"atom": "H282", "bonds_angstrom": {"O281": 0.962}}, {"atom": "H283", "bonds_angstrom": {"O281": 0.969}}, {"atom": "C15", "bonds_angstrom": {"Si201": 1.89, "Si30": 1.894, "Si28": 1.909, "Si29": 1.92}, "bond_angles_degrees": [103.8, 106.3, 107.7, 110.3, 112.4, 116.1]}, {"atom": "Si201", "bonds_angstrom": {"O266": 1.615, "O237": 1.615, "O245": 1.617, "C15": 1.89}, "bond_angles_degrees": [96.5, 102.9, 104.9, 116.5, 117.7, 118.1]}], "end": [{"atom": "O281", "bonds_angstrom": {"H282": 0.961, "Si201": 1.633}, "bond_angles_degrees": [112.3]}, {"atom": "H282", "bonds_angstrom": {"O281": 0.961}}, {"atom": "H283", "bonds_angstrom": {"C15": 1.075}}, {"atom": "C15", "bonds_angstrom": {"H283": 1.075, "Si29": 1.848, "Si30": 1.849, "Si28": 1.872}, "bond_angles_degrees": [102.6, 105.8, 107.0, 112.1, 113.5, 114.8]}, {"atom": "Si201", "bonds_angstrom": {"O266": 1.587, "O245": 1.607, "O237": 1.611, "O281": 1.633}, "bond_angles_degrees": [104.8, 104.8, 107.6, 109.7, 110.2, 119.3]}]}, "near_atoms_in_HSE06_angstrom": {"start": {"H283": [1.77, 1.34, -4.3], "O281": [1.28, 0.94, -3.57], "H282": [1.87, 0.37, -3.08], "C15": [-1.32, 0.34, 1.04], "H185": [1.64, -0.43, 0.06], "Si30": [0.37, 0.88, 1.68], "Si201": [-1.33, 0.05, -0.83], "C4": [1.61, -0.4, 1.16], "O266": [-1.02, -1.44, -1.36], "H188": [-0.5, -2.61, 0.15], "Si28": [-1.8, -1.36, 1.76], "C14": [-0.53, -2.61, 1.24], "C1": [0.88, 2.62, 1.11], "O237": [-0.16, 0.78, -1.67], "O245": [-2.86, 0.29, -1.28], "O251": [-1.1, 2.97, -1.59], "O258": [1.47, 2.89, -1.9], "Si29": [-2.62, 1.59, 1.7], "Si200": [0.11, 2.2, -2.44], "C45": [0.33, 0.87, 3.6], "H186": [-3.49, -1.85, 0.09], "Si207": [-1.43, -2.56, -2.43], "C6": [-2.22, 3.32, 1.06], "Si215": [-2.41, 3.4, -0.82], "O236": [3.65, -1.11, -2.13], "C43": [-1.82, -1.34, 3.64], "Si202": [-4.16, 1.1, -0.74], "O256": [-0.08, -3.16, -3.03], "C12": [-4.34, 1.11, 1.1], "C44": [-2.65, 1.6, 3.6], "O252": [-0.17, 2.8, -3.94], "Si212": [4.11, -1.47, -3.68], "O270": [2.99, -1.1, -4.8], "Si218": [2.48, -0.52, -6.24], "O219": [2.69, 1.11, -6.07]}, "top, those over 0.1 Å from the start": {"H283": [0.0, 0.0, 0.0], "O281": [0.31, 0.3, -0.92], "H282": [0.91, -0.31, -1.38], "H185": [1.87, -0.43, 0.24], "Si30": [0.37, 0.9, 1.8], "Si201": [-1.35, 0.17, -1.59], "C4": [1.66, -0.39, 1.3], "O266": [-1.12, -1.39, -1.73], "O237": [-0.79, 0.98, -2.91], "O245": [-2.92, 0.3, -1.39], "O251": [-1.06, 2.92, -1.41], "O258": [1.41, 2.52, -1.89], "Si200": [-0.06, 2.41, -2.57], "Si207": [-1.43, -2.69, -2.59], "O256": [0.02, -3.06, -3.17], "O252": [0.1, 3.22, -3.93], "Si212": [4.0, -1.39, -3.66], "O270": [2.88, -1.02, -4.77]}, "end, those over 0.1 Å from the start": {"H283": [-1.28, 0.47, 0.27], "O281": [-0.22, -0.7, -1.14], "H282": [0.53, -1.01, -1.65], "C15": [-1.32, 0.45, 1.34], "H185": [1.64, -0.33, 0.15], "Si30": [0.4, 0.92, 1.82], "Si201": [-1.4, -0.08, -2.09], "C4": [1.64, -0.34, 1.24], "O266": [-1.94, -1.25, -3.01], "O237": [-0.66, 1.03, -2.99], "O245": [-2.66, 0.35, -1.19], "O251": [-1.0, 2.99, -1.41], "O258": [1.44, 2.41, -1.84], "Si29": [-2.62, 1.67, 1.83], "Si200": [-0.01, 2.43, -2.54], "C45": [0.37, 0.91, 3.71], "Si207": [-1.68, -2.84, -2.88], "Si215": [-2.39, 3.46, -0.73], "O236": [3.64, -1.07, -2.04], "Si202": [-4.03, 1.1, -0.69], "O256": [-0.08, -3.05, -3.05], "C44": [-2.65, 1.65, 3.7], "O252": [0.15, 3.3, -3.88], "Si212": [4.0, -1.4, -3.63], "O270": [2.85, -1.07, -4.72]}}, "run_times": ["r²SCAN relaxation in our DFT code (280 atoms): 40 s on 16 vCPUs (AMD EPYC).", "r²SCAN single point with a search for lower states in our DFT code, 5 runs (279 to 282 atoms): 90 to 221 s each on 16 vCPUs (AMD EPYC, Intel Xeon, Intel Xeon 6975P-C).", "sketches of the reaction's routes from a model of springs: 5 s on 2 vCPUs (AMD EPYC).", "searches for saddles and their ends with a learned potential, and not DFT (282 atoms): 76 s on one shared H100.", "r²SCAN single point in our DFT code, 3 runs (282 atoms): 51 to 161 s each on 16 vCPUs (Intel Xeon).", "r²SCAN relaxation of a reaction's end in our DFT code, 7 runs (279 to 282 atoms): 112 to 429 s each on 16 vCPUs (AMD EPYC, Intel Xeon).", "search of the reaction's routes with the learned potential PET-MAD (282 atoms): 1,232 s on 16 vCPUs (AMD EPYC).", "r²SCAN elastic band in our DFT code (282 atoms): 3,242 s on 16 vCPUs (Intel Xeon).", "HSE06 relaxation in our DFT code (280 atoms): 263 s on 16 vCPUs (AMD EPYC).", "HSE06 single point with a search for lower states in our DFT code (280 atoms): 31 s on one H200.", "HSE06 relaxation of a reaction's end in our DFT code, 2 runs (282 atoms): 236 to 351 s each on 16 vCPUs (AMD EPYC, Intel Xeon).", "HSE06 elastic band in our DFT code (282 atoms): 2,038 s on 32 vCPUs (AMD EPYC).", "HSE06 single point with a search for lower states in our DFT code, 4 runs (279 to 282 atoms): 30 to 31 s each on one H100.", "HSE06 relaxation of a reaction's end in our DFT code (279 atoms): 20 s on one H100.", "HISS single point with a search for lower states in our DFT code, 4 runs (279 to 282 atoms): 44 to 53 s each on one H100.", "HISS single point with a search for lower states in our DFT code (280 atoms): 70 s on one H200.", "RPBE single point with a search for lower states in our DFT code, 5 runs (279 to 282 atoms): 58 to 155 s each on 16 vCPUs (AMD EPYC, Intel Xeon).", "r²SCAN+rVV10 single point with a search for lower states in our DFT code, 5 runs (279 to 282 atoms): 90 to 376 s each on 16 vCPUs (AMD EPYC, Intel Xeon).", "r²SCAN displacements of hydrogen in our DFT code, 3 runs (282 atoms): 171 to 225 s each on 16 vCPUs (AMD EPYC 9755, Intel Xeon)."]}